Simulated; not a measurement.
{"formula": "CoRh3Ir4", "space_group": "C2/m", "property": "relaxed structure and formation energy", "method": {"name": "r²SCAN", "program": "our DFT code", "known_error": "On magnetic metals in our tests, it missed measured formation enthalpies by 0.08 eV per atom and volumes by 2% on average. Its competing phases and elements may have used any of our builds. Put on one zero, their energies agreed within 0.13 meV per atom in nine of ten, but about one magnetic run in fifty ended in another state."}, "notes": ["A learned potential took the relaxation's first steps, and DFT finished it. No distortion of lower symmetry was looked for, except any that an order of spins or orbitals brings, so the crystal may be unstable against one.", "The values with spin–orbit coupling rest on a further run, with no atom moved and the spins started along c. All the others leave it out. In our tests on six compounds, our DFT code and VASP differed by 0.01 eV per atom on average in the coupling's effect on the formation energy.", "The hull is built from a list of measured and predicted phases of these elements, in the same method. Most of those were relaxed by a learned potential and then loosely by DFT, which in a few left the potential's cell as it was.", "In our tests the cohesive energies of 22 transition metals missed by 0.4 eV per atom on average, and a compound carries its elements' errors in proportion.", "The states at the Fermi level are averaged over about 0.1 eV.", "A label such as Rh1 counts that element's sites, in the structure's order.", "The formation energy is relative to ferromagnetic fcc Co (lower in r²SCAN than its usual form), fcc Rh and fcc Ir.", "Our list of phases has no other structure of this formula, so none was compared.", "r²SCAN puts the magnetic metals Cr, Fe and Co too low in energy beside many of their compounds, so one that has been made can seem unstable, most of all where that element is among its competing phases. In our tests, the formation energies of CoSb, Co₂P, Zr₂Co, HfCo₂, FeGe, FeSi and Cr₃Si lay about 0.1 to 0.2 eV per atom above measured ones, but those of Pt's alloys with Cr or Fe (CrPt₃, FePt, FePt₃ and Fe₃Pt) lay about as far below.", "r²SCAN can give a metal moments that are too large, or that the real one lacks, and can choose the wrong order."], "structure": {"cell": {"a": 17.572, "b": 2.691, "c": 4.653, "beta": 94.96}, "sites": [["Co", "2a", 0, 0, 0], ["Rh", "2d", 0, 0.5, 0.5], ["Rh", "4i", 0.2494, 0, 0.7497], ["Ir", "4i", 0.1236, 0, 0.3728], ["Ir", "4i", 0.3775, 0, 0.1233]], "relaxed_in": "r²SCAN", "before_relaxation": {"source": "a calculated one from the Alexandria database", "space_group": "C2/m", "cell": {"a": 17.689, "b": 2.716, "c": 4.689, "beta": 94.82}, "sites": [["Co", "2a", 0, 0, 0], ["Rh", "2d", 0, 0.5, 0.5], ["Rh", "4i", 0.2492, 0, 0.7499], ["Ir", "4i", 0.1237, 0, 0.3727], ["Ir", "4i", 0.3786, 0, 0.1217]]}}, "values": {"formation_energy_eV_per_atom": -0.008, "energy_above_hull_meV_per_atom": 20, "cohesive_energy_eV_per_atom": 6.2, "band_gap_eV": 0.0, "states_at_fermi_level_per_eV_per_atom": 1.01, "unenhanced_sommerfeld_coefficient_mJ_per_K2_per_mol_of_atoms": 2.37, "density_g_per_cm3": 17.22, "volume_Å3_per_atom": 13.7, "magnetic_order": "antiferromagnetic", "kind_of_order_is_decided_in_this_method": true, "net_moment_μB_per_formula_unit": 0.0, "formation_energy_with_spin_orbit_eV_per_atom": -0.018, "band_gap_with_spin_orbit_eV": 0.0, "states_at_fermi_level_with_spin_orbit_per_eV_per_atom": 0.99, "dimensions_of_bonding": 3, "is_polar": false, "nearest_neighbours_Å": {"Co–Ir": 2.64, "Rh–Ir": 2.66, "Rh–Rh": 2.69}, "neighbours": {"Co": "6 Ir (4 at 2.64 and 2 at 2.66 Å), 4 Rh at 2.69 Å and 2 Co at 2.69 Å [cuboctahedron]", "Rh1": "6 Ir at 2.66 Å, 4 Co at 2.69 Å and 2 Rh at 2.69 Å [cuboctahedron]", "Rh2": "6 Rh at 2.69 Å and 6 Ir (1 at 2.70, 4 at 2.71 and 1 at 2.72 Å) [cuboctahedron]", "Ir1": "1 Co at 2.66 Å, 5 Rh (2 at 2.66, 1 at 2.70 and 2 at 2.71 Å) and 6 Ir (2 at 2.67, 2 at 2.69 and 2 at 2.70 Å) [cuboctahedron]", "Ir2": "2 Co at 2.64 Å, 4 Rh (1 at 2.66, 2 at 2.71 and 1 at 2.72 Å) and 6 Ir (2 at 2.67, 2 at 2.69 and 2 at 2.70 Å) [cuboctahedron]"}, "lowest_mixture_of_other_formulas": [{"formula": "RhIr2", "space_group": "Immm", "share_of_atoms": 0.661, "formation_energy_eV_per_atom": -0.027, "structure_is_from": "Alexandria"}, {"formula": "Co7Rh6", "space_group": "R-3m", "share_of_atoms": 0.232, "formation_energy_eV_per_atom": -0.029, "structure_is_from": "our own calculations"}, {"formula": "Rh4Ir5", "space_group": "I4/mmm", "share_of_atoms": 0.107, "formation_energy_eV_per_atom": -0.028, "structure_is_from": "OQMD"}], "energy_above_that_mixture_meV_per_atom": 20}, "run_times": {"relaxation_and_ground_state": ["The learned potential PET-OMat, first guess at the structure, which DFT may not use (8 atoms): 11 s on 4 vCPUs (AMD EPYC).", "Our DFT code, r²SCAN single point, 5 runs (8 atoms): from 13 s (80 k-points, spin-polarised) to 25 s (320 k-points, spin-polarised, light settings) on 4 vCPUs (AMD EPYC), summing to 1.7 min.", "Our DFT code, r²SCAN single point, 14 runs (spin-polarised): from 9 s (8 atoms, 400 k-points, light settings) to 2.3 min (32 atoms, 160 k-points, light settings) on 16 vCPUs, summing to 8.0 min.", "Our DFT code, r²SCAN relaxation, 2 runs (spin-polarised): 28 s (8 atoms, 360 k-points, 5 steps) and 31 s (16 atoms, 180 k-points, 4 steps) on 16 vCPUs (AMD EPYC).", "Our DFT code, r²SCAN single point with band energies (16 atoms, 480 k-points, bands at 315 k-points, spin-polarised): 61 s on 16 vCPUs (AMD EPYC).", "Our DFT code, r²SCAN single point with density of states (16 atoms, 96 k-points, 768-point k-mesh for the density of states, spin-polarised): 49 s on 16 vCPUs (AMD EPYC).", "Our DFT code, r²SCAN+SOC single point with density of states (16 atoms, 96 k-points, 768-point k-mesh for the density of states): 2.1 min on 16 vCPUs (AMD EPYC).", "Together these used 3.6 vCPU-hours."]}}